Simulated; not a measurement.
{"formula": "Ge2As2Te5", "space_group": "P-3m1", "property": "shifts of the vibrations at Γ with pressure", "method": {"name": "harmonic modes at Γ, from force constants by displacements in r²SCAN+rVV10, in cells with 1% less and more volume, with the shape and atoms relaxed", "program": "The DFT code, with our own scripts for the modes and their slopes", "known_error": "In our tests on 14 insulators without moments, half of 62 measured slopes, all under 10 cm⁻¹ per GPa, were met within 0.4, and nine in ten within 1.1."}, "notes": ["A Grüneisen parameter is −d ln ν/d ln V, and a slope is that times the frequency over the bulk modulus, both at zero pressure and 0 K.", "A line whose frequency is imaginary or zero is given no shift.", "Under 50 cm⁻¹ neither a Grüneisen parameter nor a slope counts as a value, since a small error in the forces can change them much.", "In our tests, two codes' Grüneisen parameters differed by up to 0.15 for lines above 170 cm⁻¹, and mostly by up to 0.4 for those from 90 to 150, and none under 90 was compared. For a line near 90 cm⁻¹ that pressure softens fast, they were −5.9 and −4.4.", "Polar modes are taken at their transverse frequencies.", "A negative frequency is an imaginary one.", "The values leave out spin–orbit coupling.", "The remaining notes are on the crystal's structure and ground state.", "The ground state's two gaps alone don't show whether spin–orbit coupling has inverted the bands.", "With spin–orbit coupling a gap in r²SCAN+rVV10 is usually too narrow, unless the bands are inverted, so it needn't be nearer the real one than the gap without."], "caution": "Some of these results are doubtful; see the notes after them.", "structure": {"cell": {"a": 4.117, "c": 16.731}, "sites": [["Ge", "2d", "1/3", "2/3", 0.1054], ["As", "2c", 0, 0, 0.3182], ["Te", "1a", 0, 0, 0], ["Te", "2d", "1/3", "2/3", 0.4103], ["Te", "2d", "1/3", "2/3", 0.7925]], "relaxed_in": "r²SCAN+rVV10", "starting_structure": "a calculated one from the Materials Project"}, "values": {"highest_mode_slope_cm-1_per_GPa": null, "highest_mode_gruneisen_parameter": null, "least_gruneisen_parameter_of_modes_from_50_cm-1": null, "modes": [{"frequency_cm-1": -80, "symmetry": "Eu", "allowed_in": "infrared", "gruneisen_parameter": null, "slope_cm-1_per_GPa": null, "kinetic_energy_and_motion": "As 39%, Te 32%, Ge 29%; stretches As–Te and Ge–Te"}, {"frequency_cm-1": 27, "symmetry": "Eg", "allowed_in": "Raman", "gruneisen_parameter": null, "slope_cm-1_per_GPa": null, "kinetic_energy_and_motion": "As 47%, Te 45%"}, {"frequency_cm-1": 48, "symmetry": "A1g", "allowed_in": "Raman", "gruneisen_parameter": null, "slope_cm-1_per_GPa": null, "kinetic_energy_and_motion": "Te 71%, As 25%"}, {"frequency_cm-1": 57, "symmetry": "Eu", "allowed_in": "infrared", "gruneisen_parameter": null, "slope_cm-1_per_GPa": null, "kinetic_energy_and_motion": "Te 52%, Ge 31%, As 17%"}, {"frequency_cm-1": 72, "symmetry": "A2u", "allowed_in": "infrared", "gruneisen_parameter": null, "slope_cm-1_per_GPa": null, "kinetic_energy_and_motion": "Te 80%, As 16%"}, {"frequency_cm-1": 85, "symmetry": "Eg", "allowed_in": "Raman", "gruneisen_parameter": null, "slope_cm-1_per_GPa": null, "kinetic_energy_and_motion": "Te 52%, Ge 44%"}, {"frequency_cm-1": 99, "symmetry": "Eg", "allowed_in": "Raman", "gruneisen_parameter": null, "slope_cm-1_per_GPa": null, "kinetic_energy_and_motion": "Te 57%, As 34%; stretches As–Te"}, {"frequency_cm-1": 107, "symmetry": "A2u", "allowed_in": "infrared", "gruneisen_parameter": null, "slope_cm-1_per_GPa": null, "kinetic_energy_and_motion": "Ge 56%, Te 41%; stretches Ge–Te"}, {"frequency_cm-1": 107, "symmetry": "A1g", "allowed_in": "Raman", "gruneisen_parameter": null, "slope_cm-1_per_GPa": null, "kinetic_energy_and_motion": "Te 86%"}, {"frequency_cm-1": 110, "symmetry": "Eu", "allowed_in": "infrared", "gruneisen_parameter": null, "slope_cm-1_per_GPa": null, "kinetic_energy_and_motion": "Te 100%"}, {"frequency_cm-1": 120, "symmetry": "Eu", "allowed_in": "infrared", "gruneisen_parameter": null, "slope_cm-1_per_GPa": null, "kinetic_energy_and_motion": "Te 48%, As 28%, Ge 24%; stretches Ge–Te and As–Te"}, {"frequency_cm-1": 125, "symmetry": "Eg", "allowed_in": "Raman", "gruneisen_parameter": null, "slope_cm-1_per_GPa": null, "kinetic_energy_and_motion": "Te 46%, Ge 38%, As 15%; stretches Ge–Te"}, {"frequency_cm-1": 126, "symmetry": "A2u", "allowed_in": "infrared", "gruneisen_parameter": null, "slope_cm-1_per_GPa": null, "kinetic_energy_and_motion": "Te 85%; stretches Ge–Te"}, {"frequency_cm-1": 168, "symmetry": "A1g", "allowed_in": "Raman", "gruneisen_parameter": null, "slope_cm-1_per_GPa": null, "kinetic_energy_and_motion": "Ge 82%, Te 18%; stretches Ge–Te"}, {"frequency_cm-1": 189, "symmetry": "A2u", "allowed_in": "infrared", "gruneisen_parameter": null, "slope_cm-1_per_GPa": null, "kinetic_energy_and_motion": "As 63%, Te 26%; stretches As–Te"}, {"frequency_cm-1": 193, "symmetry": "A1g", "allowed_in": "Raman", "gruneisen_parameter": null, "slope_cm-1_per_GPa": null, "kinetic_energy_and_motion": "As 73%, Te 25%; stretches As–Te"}], "bulk_modulus_GPa": 37, "percent_change_of_axes_for_1_percent_of_volume": {"a": 0.17, "c": 0.66}}, "ground_state": {"method": "r²SCAN+rVV10", "program": "dft", "energy_above_hull_meV_per_atom": 30, "magnetic_order": "none"}, "notes_on_the_results": {"notes": ["An imaginary frequency means that in r²SCAN+rVV10 the crystal would distort along that vibration. Moving the atoms along the vibration at 80i cm⁻¹ would lower the space group to Cm or C2, or further, depending on how its components are combined.", "No shift counts as a value, since the structure is unstable as calculated.", "Its harmonic spectrum, by frozen waves, has a mode of 81i cm⁻¹ at Γ, so the crystal may distort at 0 K, and all of this is for the undistorted structure.", "The remaining notes are on the crystal's structure and ground state.", "In r²SCAN+rVV10, a gap as narrow as this crystal's is often half the real one, or less."]}, "run_times": {"this_property": ["r²SCAN+rVV10 relaxation in a fixed cell, 7 runs (9 atoms, 225 k-points): from 7 s (1 step) to 17 s (4 steps) on 16 vCPUs (AMD EPYC), summing to 74 s.", "r²SCAN+rVV10 finite-difference Γ-point phonons with their ground state, 3 runs (9 atoms, 225 k-points): 61 to 76 s each on 16 vCPUs (AMD EPYC), summing to 3.4 min.", "Together these used 75 vCPU-minutes."]}}